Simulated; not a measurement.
{"material": "Sb(0001) on C-ended WC(0001) (tungsten carbide structure)", "family": "metal films on conducting carbides and nitrides", "design": {"metal": "Sb(0001)", "substrate": "WC(0001):C"}, "interface": "Sb(0001) on C-ended WC(0001) (tungsten carbide structure)", "metal_structure": "α-arsenic", "model": "A clean film on a clean face, at 0 K. It is strained to a common cell with at least six of its atoms to a layer, and never to a smaller one or a multiple of that, even where the two lattices match, so it usually meets the face at many different sites. The work of adhesion is the work to part them, or twice the metal's surface energy if that is less. The contact angle follows from it by the Young–Dupré equation.", "method": "r²SCAN+rVV10 with PAW at 450 eV, in the DFT code. The learned potential PET-MAD searched for the face's reconstruction and the film's placing, and DFT relaxed the lowest that it found, with the ceramic's lower half held and the film's outer layers rigid. There is no dipole correction. Each material's crystal and surface energy, and an insulator's band edges, were calculated once beforehand, and aren't among this design's timed runs.", "check_against_measurements": {"summary": "The work of adhesion was compared with published wetting, mostly read at second hand (Samsonov 1980, Xiao 1996, Nicholas 1998, Frage 2002, and others). Nearly all is of liquid drops, whose works were divided by 0.78, the median ratio of the liquids' measured tensions to the calculated surface energies. Only six pairs on these crystals were scored, too few for a verdict. Changes between Ag, Cu, Co and Ni on TiN were 0.89 J/m² off, against 1.68 for predicting none. The one change of substrate was 2.7 J/m² off, against a single doubtful angle for Co on ZrN, so the least change is supported only for a change of metal. On TiN and TiC, Ag, Cu, Co and Sn came out 0.5 to 1.2 J/m² too high. Pairs that reacted in the laboratory or were disputed were left out, though some are allowed here, such as Co on TiC. The angle was not scored, and the height is unchecked. Those six are all on the rock salt structure. Two that were found later, Cu on Mo₂C and Ag on Ti₂SnC, were missed by 0.1 and 0.2 J/m². The second was calculated to wet fully, so its value is just twice silver's surface energy. The other structures are unchecked, as are films of Sb, Bi and compounds.", "properties": {"work of adhesion": {"bar": "missed, with an error in a change of 1.30 J/m² where at most 0.45 was allowed, on 4 independent changes where 8 were needed", "least_change_taken_as_resolved": "1.5 J/m²"}}}, "work_of_adhesion_J_per_m2": 0.6, "work_to_part_J_per_m2": 1.65, "work_to_part_before_sides_relax_J_per_m2": 2.62, "work_to_part_by_PET_MAD_J_per_m2": 1.99, "given_back_as_sides_relax_J_per_m2": {"film": 0.56, "ceramic": 0.42}, "contact_angle_degrees": 0, "metal_surface_energy_J_per_m2": 0.3, "ceramic_surface_energy_mean_of_both_faces_J_per_m2": 5.39, "first_layer_above_highest_ceramic_atom_angstrom": 1.69, "first_layer_to_nearest_ceramic_atom": {"Sb–W": {"least_angstrom": 2.78, "mean_angstrom": 3.29, "film_atoms": 7, "film_atoms_near_the_least": 1, "near_means_within_angstrom": 0.35}, "Sb–C": {"least_angstrom": 2.07, "mean_angstrom": 2.13, "film_atoms": 7, "film_atoms_near_the_least": 7, "near_means_within_angstrom": 0.35}}, "in_the_top_angstrom_of_a_cell_of_the_bare_face": "1 C", "area_angstrom2": 117.1, "film_principal_strains": [0.0154, 0.0154], "angle_as_laid_between_film_shortest_in_plane_bond_and_face_shortest_repeat_degrees": 19.1, "k_mesh": [3, 3, 1], "crystals": ["Sb is indexed in R-3m, with a = 4.328 Å, c = 11.344 Å, as DFT relaxed it. It started from the Crystallography Open Database's entry 9009655, which PET-MAD relaxed first."], "structure_relaxed_by_PET_MAD": {"cell_angstrom": [[11.627, 0.0, 0.0], [-5.813, 10.069, 0.0], [0.0, 0.0, 28.764]], "elements": ["W", "W", "W", "W", "W", "W", "W", "W", "W", "W", "W", "W", "W", "W", "W", "W", "C", "C", "C", "C", "C", "C", "C", "C", "C", "C", "C", "C", "C", "C", "C", "C", "W", "W", "W", "W", "W", "W", "W", "W", "W", "W", "W", "W", "W", "W", "W", "W", "C", "C", "C", "C", "C", "C", "C", "C", "C", "C", "C", "C", "C", "C", "C", "C", "W", "W", "W", "W", "W", "W", "W", "W", "W", "W", "W", "W", "W", "W", "W", "W", "C", "C", "C", "C", "C", "C", "C", "C", "C", "C", "C", "C", "C", "C", "C", "C", "Sb", "Sb", "Sb", "Sb", "Sb", "Sb", "Sb", "Sb", "Sb", "Sb", "Sb", "Sb", "Sb", "Sb", "Sb", "Sb", "Sb", "Sb", "Sb", "Sb", "Sb", "Sb", "Sb", "Sb", "Sb", "Sb", "Sb", "Sb", "Sb", "Sb", "Sb", "Sb", "Sb", "Sb", "Sb", "Sb", "Sb", "Sb", "Sb", "Sb", "Sb", "Sb"], "positions_angstrom": [[5.813, 10.069, 5.5], [10.173, 2.517, 5.5], [8.72, 5.034, 5.5], [7.266, 7.551, 5.5], [-2.907, 10.069, 5.5], [1.453, 2.517, 5.5], [-0.0, 5.034, 5.5], [-1.454, 7.551, 5.5], [-0.0, 10.069, 5.5], [4.36, 2.517, 5.5], [2.906, 5.034, 5.5], [1.453, 7.551, 5.5], [2.906, 10.069, 5.5], [7.266, 2.517, 5.5], [5.813, 5.034, 5.5], [4.36, 7.551, 5.5], [-0.0, 1.678, 6.859], [-1.454, 4.195, 6.859], [-2.907, 6.712, 6.859], [-4.36, 9.23, 6.859], [2.906, 1.678, 6.859], [1.453, 4.195, 6.859], [-0.0, 6.712, 6.859], [-1.454, 9.23, 6.859], [5.813, 1.678, 6.859], [4.36, 4.195, 6.859], [2.906, 6.712, 6.859], [1.453, 9.23, 6.859], [8.72, 1.678, 6.859], [7.266, 4.195, 6.859], [5.813, 6.712, 6.859], [4.36, 9.23, 6.859], [0.0, 0.0, 8.296], [-1.453, 2.517, 8.296], [-2.907, 5.034, 8.296], [-4.36, 7.552, 8.296], [2.907, 0.0, 8.296], [1.453, 2.517, 8.296], [-0.0, 5.034, 8.296], [-1.453, 7.552, 8.296], [5.813, 0.0, 8.296], [4.36, 2.517, 8.296], [2.907, 5.034, 8.296], [1.453, 7.552, 8.296], [8.72, 0.0, 8.296], [7.267, 2.517, 8.296], [5.813, 5.034, 8.296], [4.36, 7.552, 8.296], [-0.004, 1.677, 9.667], [-1.451, 4.201, 9.668], [-2.905, 6.708, 9.676], [-4.346, 9.222, 9.689], [2.91, 1.68, 9.681], [1.458, 4.192, 9.669], [-0.001, 6.715, 9.681], [-1.463, 9.233, 9.658], [5.822, 1.687, 9.658], [4.357, 4.199, 9.675], [2.91, 6.731, 9.689], [1.457, 9.219, 9.657], [8.721, 1.676, 9.682], [7.253, 4.189, 9.688], [5.815, 6.714, 9.699], [4.365, 9.233, 9.675], [5.829, 10.057, 11.167], [10.168, 2.547, 11.178], [8.702, 5.03, 11.167], [7.296, 7.525, 11.193], [-2.885, 10.093, 11.208], [1.435, 2.5, 11.177], [0.029, 5.029, 11.18], [-1.457, 7.57, 11.181], [0.002, 10.072, 11.077], [4.378, 2.517, 11.181], [2.913, 5.058, 11.168], [1.427, 7.561, 11.208], [2.897, 10.06, 11.181], [7.277, 2.493, 11.209], [5.776, 5.03, 11.192], [4.375, 7.592, 11.191], [-0.028, 1.661, 12.391], [-1.454, 4.236, 12.394], [-2.866, 6.673, 12.443], [-4.332, 9.206, 12.422], [2.915, 1.701, 12.422], [1.488, 4.183, 12.392], [-0.018, 6.713, 12.421], [-1.411, 9.26, 12.396], [5.816, 1.638, 12.398], [4.306, 4.19, 12.442], [2.921, 6.754, 12.423], [1.415, 9.255, 12.397], [8.734, 1.669, 12.422], [7.23, 4.192, 12.423], [5.817, 6.718, 12.454], [4.381, 9.288, 12.443], [6.934, 4.057, 14.468], [10.282, 5.888, 13.889], [7.567, 9.031, 14.466], [4.306, 11.01, 13.882], [14.575, 7.088, 14.468], [11.624, 10.072, 13.904], [14.475, 3.27, 13.886], [5.817, 6.726, 14.548], [9.991, 8.18, 15.824], [6.81, 11.422, 15.705], [9.391, 3.523, 15.695], [14.11, 9.612, 15.83], [16.617, 2.389, 15.825], [12.889, 5.241, 15.713], [7.469, 1.936, 17.973], [11.621, 3.374, 17.973], [8.299, 6.251, 17.973], [4.977, 9.128, 17.973], [15.774, 4.813, 17.973], [12.452, 7.69, 17.973], [9.13, 10.567, 17.973], [6.638, 4.334, 19.483], [10.791, 5.772, 19.483], [7.469, 8.649, 19.483], [4.147, 11.526, 19.483], [14.943, 7.21, 19.483], [11.621, 10.087, 19.483], [14.113, 2.895, 19.483], [5.808, 6.731, 21.754], [9.96, 8.169, 21.754], [6.638, 11.046, 21.754], [9.13, 3.854, 21.754], [14.113, 9.608, 21.754], [16.604, 2.416, 21.754], [13.282, 5.292, 21.754], [7.469, 1.936, 23.264], [11.621, 3.374, 23.264], [8.299, 6.251, 23.264], [4.977, 9.128, 23.264], [15.774, 4.813, 23.264], [12.452, 7.69, 23.264], [9.13, 10.567, 23.264]]}, "structure_relaxed_by_DFT": {"cell_angstrom": [[11.627, 0.0, 0.0], [-5.813, 10.069, 0.0], [0.0, 0.0, 28.764]], "elements": ["W", "W", "W", "W", "W", "W", "W", "W", "W", "W", "W", "W", "W", "W", "W", "W", "C", "C", "C", "C", "C", "C", "C", "C", "C", "C", "C", "C", "C", "C", "C", "C", "W", "W", "W", "W", "W", "W", "W", "W", "W", "W", "W", "W", "W", "W", "W", "W", "C", "C", "C", "C", "C", "C", "C", "C", "C", "C", "C", "C", "C", "C", "C", "C", "W", "W", "W", "W", "W", "W", "W", "W", "W", "W", "W", "W", "W", "W", "W", "W", "C", "C", "C", "C", "C", "C", "C", "C", "C", "C", "C", "C", "C", "C", "C", "C", "Sb", "Sb", "Sb", "Sb", "Sb", "Sb", "Sb", "Sb", "Sb", "Sb", "Sb", "Sb", "Sb", "Sb", "Sb", "Sb", "Sb", "Sb", "Sb", "Sb", "Sb", "Sb", "Sb", "Sb", "Sb", "Sb", "Sb", "Sb", "Sb", "Sb", "Sb", "Sb", "Sb", "Sb", "Sb", "Sb", "Sb", "Sb", "Sb", "Sb", "Sb", "Sb"], "positions_angstrom": [[5.813, 10.069, 5.5], [10.173, 2.517, 5.5], [8.72, 5.034, 5.5], [7.266, 7.551, 5.5], [-2.907, 10.069, 5.5], [1.453, 2.517, 5.5], [-0.0, 5.034, 5.5], [-1.454, 7.551, 5.5], [-0.0, 10.069, 5.5], [4.36, 2.517, 5.5], [2.906, 5.034, 5.5], [1.453, 7.551, 5.5], [2.906, 10.069, 5.5], [7.266, 2.517, 5.5], [5.813, 5.034, 5.5], [4.36, 7.551, 5.5], [-0.0, 1.678, 6.859], [-1.454, 4.195, 6.859], [-2.907, 6.712, 6.859], [-4.36, 9.23, 6.859], [2.906, 1.678, 6.859], [1.453, 4.195, 6.859], [-0.0, 6.712, 6.859], [-1.454, 9.23, 6.859], [5.813, 1.678, 6.859], [4.36, 4.195, 6.859], [2.906, 6.712, 6.859], [1.453, 9.23, 6.859], [8.72, 1.678, 6.859], [7.266, 4.195, 6.859], [5.813, 6.712, 6.859], [4.36, 9.23, 6.859], [0.0, 0.0, 8.296], [-1.453, 2.517, 8.296], [-2.907, 5.034, 8.296], [-4.36, 7.552, 8.296], [2.907, 0.0, 8.296], [1.453, 2.517, 8.296], [0.0, 5.034, 8.296], [-1.453, 7.552, 8.296], [5.813, 0.0, 8.296], [4.36, 2.517, 8.296], [2.907, 5.034, 8.296], [1.453, 7.552, 8.296], [8.72, 0.0, 8.296], [7.267, 2.517, 8.296], [5.813, 5.034, 8.296], [4.36, 7.552, 8.296], [0.0, 1.679, 9.658], [-1.453, 4.195, 9.659], [-2.906, 6.709, 9.659], [-4.348, 9.222, 9.674], [2.907, 1.678, 9.669], [1.453, 4.196, 9.659], [0.0, 6.713, 9.669], [-1.459, 9.233, 9.65], [5.819, 1.682, 9.65], [4.357, 4.198, 9.659], [2.908, 6.727, 9.674], [1.453, 9.224, 9.65], [8.72, 1.678, 9.669], [7.254, 4.19, 9.674], [5.814, 6.713, 9.686], [4.363, 9.232, 9.659], [5.833, 10.053, 11.158], [10.173, 2.55, 11.152], [8.697, 5.026, 11.158], [7.283, 7.53, 11.156], [-2.894, 10.088, 11.18], [1.425, 2.502, 11.153], [0.028, 5.019, 11.153], [-1.463, 7.577, 11.159], [-0.0, 10.069, 11.082], [4.386, 2.513, 11.159], [2.911, 5.06, 11.158], [1.431, 7.554, 11.18], [2.89, 10.049, 11.16], [7.276, 2.497, 11.181], [5.786, 5.032, 11.156], [4.371, 7.577, 11.156], [-0.018, 1.663, 12.346], [-1.459, 4.219, 12.346], [-2.891, 6.693, 12.388], [-4.343, 9.208, 12.372], [2.929, 1.706, 12.373], [1.476, 4.188, 12.347], [-0.034, 6.719, 12.373], [-1.441, 9.252, 12.351], [5.825, 1.657, 12.351], [4.335, 4.193, 12.388], [2.917, 6.74, 12.372], [1.428, 9.232, 12.352], [8.732, 1.646, 12.373], [7.239, 4.193, 12.373], [5.813, 6.714, 12.402], [4.37, 9.255, 12.388], [6.93, 4.031, 14.412], [10.232, 5.945, 13.861], [7.581, 9.025, 14.412], [4.276, 10.93, 13.859], [14.56, 7.098, 14.411], [11.626, 10.072, 13.865], [14.559, 3.278, 13.858], [5.814, 6.716, 14.504], [9.966, 8.201, 15.815], [6.8, 11.416, 15.572], [9.398, 3.51, 15.559], [14.081, 9.578, 15.818], [16.647, 2.382, 15.818], [12.882, 5.228, 15.574], [7.47, 1.929, 17.841], [11.623, 3.368, 17.841], [8.301, 6.244, 17.841], [4.979, 9.121, 17.841], [15.775, 4.806, 17.841], [12.453, 7.683, 17.841], [9.131, 10.56, 17.841], [6.64, 4.326, 19.351], [10.792, 5.765, 19.351], [7.47, 8.642, 19.351], [4.148, 11.519, 19.351], [14.944, 7.203, 19.351], [11.623, 10.08, 19.351], [14.114, 2.888, 19.351], [5.809, 6.724, 21.622], [9.962, 8.162, 21.622], [6.64, 11.039, 21.622], [9.131, 3.847, 21.622], [14.114, 9.601, 21.622], [16.606, 2.409, 21.622], [13.284, 5.286, 21.622], [7.47, 1.929, 23.132], [11.623, 3.368, 23.132], [8.301, 6.244, 23.132], [4.979, 9.121, 23.132], [15.775, 4.806, 23.132], [12.453, 7.683, 23.132], [9.131, 10.56, 23.132]]}, "work_of_adhesion_is_capped": "The calculated work to part is larger than the metal's own work of cohesion, so the work of adhesion is the latter. The work to part is the interface's, and a margin of under about 0.1 J/m² doesn't settle which would break first.", "run_times": ["search of a film's placings with PET-MAD (138 atoms): 132 s on 16 vCPUs (AMD EPYC).", "r²SCAN+rVV10 relaxation of a slab, 5 runs (42 to 138 atoms): 50 to 714 s each on 16 vCPUs (AMD EPYC, Intel Xeon)."]}